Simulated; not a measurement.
{"formula": "K2LiAgF6", "space_group": "Fm-3m", "property": "relaxed structure and formation energy", "method": {"name": "r²SCAN", "program": "dft", "known_error": "On oxides and halides in our tests, it missed measured formation enthalpies by 0.07 eV per atom and volumes by 1% on average. Its competing phases and elements may have used any of our builds. Put on one zero, their energies agreed within 0.13 meV per atom in nine of ten, but about one magnetic run in fifty ended in another state."}, "notes": ["A learned potential took the relaxation's first steps, and DFT finished it. No distortion of lower symmetry was looked for, except any that an order of spins or orbitals brings, so the crystal may be unstable against one.", "In our tests the cohesive energies of 22 transition metals missed by 0.4 eV per atom on average, and a compound carries its elements' errors in proportion.", "The formation energy is relative to bcc K, bcc Li, fcc Ag and F₂ molecules.", "Our list of phases has no other structure of this formula, so none was compared.", "Its gap is called direct or indirect in the zone of the magnetic cell, which is twice as large as the crystal's primitive cell and folds its bands.", "r²SCAN can choose the wrong magnetic order, or give one to a crystal that really has none."], "caution": "Some of these results are doubtful; see the notes after them.", "structure": {"cell": {"a": 8.163}, "sites": [["K", "8c", 0.25, 0.25, 0.25], ["Li", "4a", 0, 0, 0], ["Ag", "4b", 0.5, 0.5, 0.5], ["F", "24e", 0.2468, 0, 0]], "relaxed_in": "r²SCAN", "before_relaxation": {"source": "a calculated one from the Alexandria database", "space_group": "Fm-3m", "cell": {"a": 8.356}, "sites": [["K", "8c", 0.25, 0.25, 0.25], ["Li", "4a", 0, 0, 0], ["Ag", "4b", 0.5, 0.5, 0.5], ["F", "24e", 0.2471, 0, 0]]}}, "values": {"formation_energy_eV_per_atom": -2.387, "energy_above_hull_meV_per_atom": 0, "cohesive_energy_eV_per_atom": 3.53, "band_gap_eV": 1.15, "gap_is_direct": false, "least_direct_gap_eV": 1.23, "density_g_per_cm3": 3.75, "volume_Å3_per_atom": 13.6, "magnetic_order": "antiferromagnetic", "kind_of_order_is_decided_in_this_method": true, "net_moment_μB_per_formula_unit": 0.0, "dimensions_of_bonding": 3, "is_polar": false, "nearest_neighbours_Å": {"Li–F": 2.01, "Ag–F": 2.07, "K–F": 2.89}, "neighbours": {"K": "12 F at 2.89 Å [KF₁₂ cuboctahedron]", "Li": "6 F at 2.01 Å [LiF₆ octahedron]", "Ag": "6 F at 2.07 Å [AgF₆ octahedron]", "F": "1 Li at 2.01 Å, 1 Ag at 2.07 Å and 4 K at 2.89 Å"}, "shortest_distances_of_other_pairs_Å": {"K–Li": 3.53, "K–Ag": 3.53}, "lowest_mixture_of_other_formulas": [{"formula": "K3AgF6", "space_group": "P2_1/c", "share_of_atoms": 0.5, "formation_energy_eV_per_atom": -2.34, "structure_is_from": "Alexandria"}, {"formula": "KAgF4", "space_group": "I4/mcm", "share_of_atoms": 0.3, "formation_energy_eV_per_atom": -1.927, "structure_is_from": "the Materials Project"}, {"formula": "LiF", "space_group": "Fm-3m", "share_of_atoms": 0.2, "formation_energy_eV_per_atom": -3.171, "structure_is_from": "the Materials Project"}], "energy_above_that_mixture_meV_per_atom": -4}, "notes_on_the_results": {"notes": ["The hull is built from a list of measured and predicted phases of these elements, in the same method. Most of those were relaxed by a learned potential and then loosely by DFT, which in a few left the potential's cell as it was. Where a further search of such a phase's structure and magnetic order ended lower and lowers the hull, that result counts.", "Through its 6 F, Li shares corners with 6 Ag. Through its 6 F, Ag shares corners with 6 Li. That count leaves out K.", "The relaxed crystal is itself among the listed phases, one from our own calculations.", "Without a U, the gap in r²SCAN of a compound with moments on an open d shell can be several times too narrow."]}, "run_times": {"relaxation_and_ground_state": ["The learned potential PET-MAD, first guess at the structure, which DFT may not use (10 atoms): 12 s on 4 vCPUs (Intel Xeon).", "r²SCAN single point, 7 runs: from 4 s (10 atoms, 4×4×4 k-mesh, light settings) to 11 s (10 atoms, 432 k-points, spin-polarised) on 4 vCPUs, summing to 55 s.", "r²SCAN single point (20 atoms, 216 k-points, spin-polarised): 9 s on 16 vCPUs (Intel Xeon).", "r²SCAN relaxation (10 atoms, 5×5×5 k-mesh, spin-polarised, 6 steps): 12 s on 4 vCPUs (AMD EPYC).", "r²SCAN single point with band energies, 2 runs (20 atoms, 216 k-points, spin-polarised): 13 s (bands at 38 k-points) and 21 s (bands at 66 k-points) on 16 vCPUs (AMD EPYC).", "Together these used 17 vCPU-minutes."]}}